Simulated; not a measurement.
{"formula": "PtSb", "space_group": "P6_3/mmc", "property": "surface energy and work function", "of": {"face": "(1 0 -1 0)", "termination": "Sb, with 2 Pt at 1.21 Å beneath it as cut"}, "method": {"name": "r²SCAN on a slab", "program": "dft", "known_error": "In our r²SCAN tests, work functions were 0.2 eV too low on average and up to 0.7 (37 faces of 16 crystals), and five elements' mean surface energies within 21% of measurement; compounds' are untested."}, "notes": ["The surface stress is rough: in our test on one face of a metal, it went from 0.8 to 1.9 N/m with the mesh and the thickness.", "The cut breaks 17.3 Pt–Sb (2.78 Å) bonds per nm², for the two new faces together.", "The slab is bare and stoichiometric. A learned potential (PET-OMat) chose its cut and starting positions, from which r²SCAN relaxed it. A reconstruction may have been missed, and no other thickness was tried.", "The values leave out spin–orbit coupling."], "values": {"surface_energy_J_per_m2": 0.61, "work_function_eV": 4.61, "tensile_surface_stress_averaged_over_directions_N_per_m": 0.9, "outer_atoms_move_out_from_slab_middle_A": {"Sb": -0.16}}, "structure": {"cell": {"a": 4.179, "c": 5.528}, "sites": [["Pt", "2a", 0, 0, 0], ["Sb", "2c", "1/3", "2/3", 0.25]], "relaxed_in": "r²SCAN", "starting_structure": "a measured one from the Crystallography Open Database", "slab": {"atoms": 16, "thickness_A": 14.5, "surface_cell": {"a": 4.18, "b": 5.53, "gamma": 90.0}}}, "ground_state": {"method": "r²SCAN", "program": "dft", "energy_above_hull_meV_per_atom": 12, "magnetic_order": "none"}, "run_times": {"this_property": ["The learned potential PET-OMat, first guess at the structure, which DFT may not use (4 atoms): 8 s on 4 vCPUs (AMD EPYC).", "The learned potential PET-OMat, screening and relaxations of candidate slabs, 3 runs (at most 112 atoms): from 31 s (1 face) to 93 s (13 faces) on 16 vCPUs, summing to 3.0 min.", "r²SCAN relaxation in a fixed cell, 4 runs (cell with vacuum): from 15 s (16 atoms, 63 k-points, 4 steps) to 3.0 min (40 atoms, 30 k-points, 12 steps) on 16 vCPUs (AMD EPYC), summing to 6.0 min.", "r²SCAN single point, 6 runs: from 12 s (8 atoms, 1,248 k-points) to 2.0 min (24 atoms, 104 k-points, cell with vacuum) on 16 vCPUs (AMD EPYC), summing to 6.2 min.", "r²SCAN single point, 2 runs (4 atoms): 34 s (2,340 k-points) and 47 s (2,288 k-points) on 4 vCPUs (AMD EPYC).", "Together these used 4.2 vCPU-hours.", "These runs were for 4 cuts of its faces together."]}}